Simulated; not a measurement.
{"fragment": "CH2NH", "formula": "CH3N", "face": "Mo(110)", "about": "Part of a network of reactions for the thermal atomic layer deposition of Mo on itself. The slab was cut from the crystal at rev-vdW-DF2's lattice (a = 3.149 Å), and is 6.7 Å thick, with its lowest 50% of atoms held. In rev-vdW-DF2's tests of this slab with Cl, CO and an adatom, a finer k-mesh than the energies' moved an energy of adsorption by up to 0.03 eV (1.5%), a wider cell (where the site was the same) by 0.02 eV (0.8%), and more held layers by 0.02 eV (0.9%), where the percentages are of those energies' mean size. ", "method": "Plane-wave PAW DFT. rev-vdW-DF2 made the structures and vibrations, from starts that learned potentials proposed, and r²SCAN+rVV10, optB88-vdW and RPBE are single points on those structures. optB88-vdW is close kin to rev-vdW-DF2, so their agreement shows little, and RPBE has no dispersion, so it binds large fragments too weakly. A star marks what is adsorbed. Each fragment is alone in its cell on a clean face, where a film that grows is crowded and rough. Energies are electronic, with no zero-point energy unless they say so. The slab is Mo64, with its lowest 32 atoms held, in a cell of 1.12 nm² by 22.5 Å, with a dipole correction. Its k-mesh is 2×2 shifted for structures and 3×3 for energies, which are extrapolated from a Gaussian smearing of 0.2 eV. Each energy had a search for lower electronic states. rev-vdW-DF2's also tested for a magnet, and the other methods have spin only where it found one. Free molecules and solids were relaxed in rev-vdW-DF2 too, in cells and meshes of their own, and each method has one cutoff for them and the slab. Atoms count as bonded within 1.22 times the sum of their covalent radii plus 0.1 Å, and hollows of different stacking aren't told apart. Wavenumbers are with the slab held still, so by the reduced mass the stretch of a bond to one of its atoms is too low, by up to about half where that atom is much the lighter.", "search": "The learned potential PET-MAD relaxed 40 starts, which were made by docking it at random sites. It then tried 16 changes to the lowest. Another learned potential relaxed 96 more starts. DFT relaxed 4 of the proposed structures.", "known_errors": ["Against 9 binding energies of H, O and small molecules on Ru, Rh and Ir, derived from measurements, the mean absolute error was 0.33 eV (29% of the mean size) in rev-vdW-DF2, 0.49 (43%) in r²SCAN+rVV10, 0.33 (29%) in optB88-vdW and 0.29 (25%) in RPBE. In rev-vdW-DF2, all of them were too strong. RPBE's error is mostly that of NH₃ and two alkanes, which it binds too weakly or not at all. In rev-vdW-DF2, 7 differences between them of over 0.2 eV (0.61 on average) were 25% off, and 100% had the right sign. So rev-vdW-DF2 missed our pass mark (0.2 eV and 25%, with differences under 50% off and 85% right in sign). Trends between faces are barely tested. No measured case had a halogen, a precursor or a large ligand, or was on Mo or a compound.", "A random 75 early fragments were searched again, about three times as hard and from another seed. In rev-vdW-DF2 that found a state over 0.1 eV lower (3% of a mean formation energy) in 6 of them, by at most 0.8 eV. The larger ones among them had had about 50 to 65 starts on PET-MAD, where later ones have 112."], "adsorption_energy_eV": {"reaction": "CH2NH(g) → CH2NH*", "rev-vdW-DF2": -2.66, "r²SCAN+rVV10": -2.92, "optB88-vdW": -2.56, "RPBE": -1.77, "range": "1.15 eV, 46% of their mean size (0.36 eV without RPBE)", "signs": "agree"}, "formation_energy_eV": {"reaction": "CH4(g) + NH3(g) → CH2NH* + 2 H2(g)", "rev-vdW-DF2": -0.26, "r²SCAN+rVV10": -0.24, "optB88-vdW": -0.22, "RPBE": 0.69, "range": "0.95 eV, 270% of their mean size (0.04 eV without RPBE)", "signs": "differ, but only by RPBE's"}, "desorption": {"about": "Whole, by detailed balance with an ideal gas, assuming that every collision sticks with no barrier, on 15 sites a nm². It may react sooner. The adsorbate's atoms vibrate harmonically on a rigid slab, with imaginary modes and those under 50 cm⁻¹ raised to that, which understates the entropy of what is loosely bound.", "°C": [200, 300, 400], "rev-vdW-DF2_zero_point_change_on_adsorbing_eV": 0.01, "free_energy_of_adsorption_at_10_Pa_eV": {"rev-vdW-DF2": [-1.37, -1.1, -0.84], "r²SCAN+rVV10": [-1.63, -1.36, -1.1], "optB88-vdW": [-1.28, -1.01, -0.74], "RPBE": [-0.48, -0.21, 0.05]}, "log10_rate_constant_per_s": {"rev-vdW-DF2": [-10.5, -5.6, -2.2], "r²SCAN+rVV10": [-13.2, -7.9, -4.1], "optB88-vdW": [-9.4, -4.7, -1.4], "RPBE": [-1.0, 2.3, 4.5], "range": [12.2, 10.2, 8.6], "range_without_RPBE": [3.8, 3.2, 2.7]}}, "in_rev-vdW-DF2": {"bonded": "C to 3 Mo; H to 1 Mo; N to 2 Mo", "bonds_to_the_slab_Å": {"C1–Mo(s)": [2.29, 2.48, 2.55], "H2–Mo(s)": [2.05], "N4–Mo(s)": [2.11, 2.2]}, "own_bonds_Å": {"C1–H2": 1.16, "C1–H3": 1.1, "C1–N4": 1.46, "N4–H5": 1.02}, "bader_charge_e": -0.88, "bader_charges_e": {"C1": -0.12, "H2": -0.03, "H3": 0.05, "N4": -1.16, "H5": 0.37}, "work_function_eV": {"clean": 4.84, "with_it": 4.38}, "d_band_centre_of_the_bonded_atoms_when_clean_eV": -0.21, "largest_move_of_a_slab_atom_Å": 0.11, "wavenumbers_cm-1": "169 243 341 396 501 545 633 937 1026 1057 1211 1391 2349 2946 3361", "poses_and_their_eV_above_it_on_the_structures_mesh": [["C to 3 Mo; H to 1 Mo; N to 2 Mo", 0.0], ["C to 2 Mo; H to 1 Mo; N to 2 Mo", 0.19]], "structure_Å": "C1 0.00 0.00 1.76; H2 -0.84 -0.75 2.03; H3 0.74 -0.16 2.56; N4 -0.52 1.35 1.68; H5 -0.51 1.90 2.55; Mo(s) 1.60 -0.85 0.06; Mo(s) 0.76 1.72 0.04; Mo(s) -1.13 -0.94 0.00; Mo(s) -2.01 1.74 0.11"}, "run_times": ["a search for a fragment's poses with the learned potential PET-MAD (69 atoms): 84 s on 16 vCPUs (AMD EPYC).", "relaxations with a learned potential, and not DFT (69 atoms): 7 s on one shared H100.", "rev-vdW-DF2 relaxation of a slab, 5 runs (64 to 69 atoms): 29 to 117 s each on 16 vCPUs (AMD EPYC).", "rev-vdW-DF2 single point on a slab, with a search for lower electronic states, 3 runs (64 to 69 atoms): 19 to 242 s each on 16 vCPUs (AMD EPYC).", "r²SCAN+rVV10 single point on a slab, with a search for lower electronic states, 2 runs (64 to 69 atoms): 117 to 123 s each on 16 vCPUs (AMD EPYC).", "optB88-vdW single point on a slab, with a search for lower electronic states, 2 runs (64 to 69 atoms): 37 to 41 s each on 16 vCPUs (AMD EPYC).", "RPBE single point on a slab, with a search for lower electronic states, 2 runs (64 to 69 atoms): 32 to 33 s each on 16 vCPUs (AMD EPYC).", "rev-vdW-DF2 force constants of an adsorbate by finite differences in the DFT code (69 atoms): 344 s on 16 vCPUs (AMD EPYC)."]}